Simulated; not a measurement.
{"formula": "NiAu2GaO4", "space_group": "P-3m1", "property": "plasma frequency and Fermi velocity", "method": {"name": "r²SCAN+U (U = 2.4 eV on Ni)", "program": "The DFT code and BoltzTraP2 26.3.1", "known_error": "In our tests on 28 metals, its plasma frequencies missed the measured ones by 13% in the median and were mostly too high, most of all in the magnets Fe and FeSn, at 1.7 and 2.6 times the measured."}, "notes": ["BoltzTraP2 interpolated the bands from 1018 irreducible k-points. The sums over the Fermi surface are at 300 K, without spin–orbit coupling, averaged over magnetic domains. The plasma frequency is Drude's, unscreened. All electrons are taken to have one mean free path λ, which isn't calculated. Correlations that make electrons heavier are left out.", "These figures depend on the U, and this method can leave a real Mott insulator metallic.", "These are the figures of the magnetic order that is given, and can change much with that order.", "The remaining notes are on the crystal's structure and ground state.", "r²SCAN+U can choose the wrong magnetic order, or give one to a crystal that really has none."], "caution": "The crystal's structure or ground state is in some doubt; see the notes after the results.", "values": {"plasma_frequency_eV": 2.54, "rms_fermi_velocity_1e5_m_per_s": 2.94, "resistivity_times_mean_free_path_1e-16_ohm_m2": 27.0, "lowest_plasma_frequency_eV": 0.79, "highest_plasma_frequency_eV": 3.06, "resistivity_times_mean_free_path_along_best_axis_1e-16_ohm_m2": 19.5, "resistivity_times_mean_free_path_along_worst_axis_1e-16_ohm_m2": 120}, "structure": {"cell": {"a": 2.99, "c": 12.189}, "sites": [["Ni", "1a", 0, 0, 0], ["Au", "2d", "1/3", "2/3", 0.2463], ["Ga", "1b", 0, 0, 0.5], ["O", "2d", "1/3", "2/3", 0.0827], ["O", "2d", "1/3", "2/3", 0.4184]], "relaxed_in": "r²SCAN+U (U = 2.4 eV on Ni)", "starting_structure": "a calculated one from the Open Quantum Materials Database"}, "ground_state": {"method": "r²SCAN+U", "program": "dft", "energy_above_hull_meV_per_atom": 3, "magnetic_order": "antiferromagnetic"}, "notes_on_the_results": {"notes": ["The plasma frequency is 3.06 eV in the ab plane and 0.79 along c, with a root mean square of 2.54. On their own k-mesh, these sums have 0.34 states per eV and atom at the Fermi level.", "The resistivity times λ is 19.5 × 10⁻¹⁶ Ω m² in the ab plane and 120 along c, with a harmonic mean of 27.0.", "The remaining notes are on the crystal's structure and ground state.", "In its magnetic order, a distortion strains the crystal by up to 0.7% and shifts atoms by up to 0.03 Å, which is averaged out in the structure that is given.", "The crystal comes out as a metal with its U, which suits insulators: a U favours moments, and an order of charges or orbitals that would open a gap can be missed."]}, "run_times": {"this_property": ["r²SCAN+U single point with band energies, 7 runs (16 atoms, 576 k-points, spin-polarised): from 37 s (bands at 137 k-points) to 70 s (bands at 343 k-points) on 16 vCPUs (AMD EPYC), summing to 6.4 min.", "BoltzTraP2, band interpolation and Boltzmann transport, 3 runs (16 atoms, 10 bands): from 6 s (137 irreducible k-points) to 8 s (1,018 irreducible k-points) on 4 vCPUs, summing to 20 s.", "Together these used 1.7 vCPU-hours."]}}